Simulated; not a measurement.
{"formula": "Li2ZrF6", "space_group": "C2/c", "property": "refractive index and optical absorption", "method": {"name": "r²SCAN by independent particles, moved to HSE06's gap, without excitons, local fields, phonons or spin–orbit coupling", "program": "dft", "known_error": "In our tests on 54 crystals with direct gaps over 1.2 eV, it missed the refractive index measured below the gap by 3% on average, while Abbe numbers were about a quarter too high, and absorption near the edge was often only half the measured."}, "notes": ["The onsets rest on HSE06's gap, which is too narrow in such halides, and leave out excitons, which lower a real edge and so take back part of that error. In our tests on five, that gap lay from 1.5 eV under the measured edge of absorption to 0.3 above it.", "The remaining notes are on the crystal's structure and ground state.", "The gap of a halide in r²SCAN is typically 25 to 35% too narrow, by our tests."], "structure": {"cell": {"a": 10.033, "b": 7.813, "c": 5.101, "beta": 113.93}, "sites": [["Li", "8f", 0.2145, 0.0815, 0.4064], ["Zr", "4e", 0, 0.6823, 0.25], ["F", "8f", 0.1222, 0.4507, 0.1482], ["F", "8f", 0.1276, 0.124, 0.0024], ["F", "8f", 0.1267, 0.2413, 0.5503]], "relaxed_in": "r²SCAN", "starting_structure": "a calculated one from the Materials Project"}, "values": {"refractive_index_at_long_wavelengths": 1.54, "electronic_permittivity": 2.36, "refractive_index_at_589_nm": 1.55, "refractive_index_at_589_nm_by_polarisation": {"at 47° from a": 1.53, "along b": 1.54, "at 23° from c": 1.57}, "birefringence_at_long_wavelengths": 0.044, "birefringence_at_589_nm": 0.046, "abbe_number": 82, "onset_of_direct_absorption_at_1_per_μm_eV": 8.1, "onset_above_band_gap_eV": 0.13, "onset_of_direct_absorption_at_10_per_μm_eV": 8.51, "direct_absorption_at_589_nm_per_μm": 0, "efficiency_of_an_ideal_solar_cell_0.5_μm_thick_by_direct_absorption_percent": 0.0}, "ground_state": {"method": "r²SCAN", "program": "dft", "energy_above_hull_meV_per_atom": 37, "magnetic_order": "none"}, "notes_on_the_results": {"notes": ["Every transition is moved up by 1.58 eV, which makes the least direct gap 7.96 eV, as in HSE06. That is also its band gap.", "The transition across r²SCAN's least direct gap, at Γ, is forbidden or nearly so: its Kane energy 2|p|²/m is under 0.01 eV. The first transition at that point whose mean Kane energy is 1 eV or more lies 1.39 eV higher.", "Some polarisation reaches 1 per μm at 8.08 eV, and at 8.16 eV all of them do, a spread of 0.08 eV. The first polarisation lies nearly perpendicular to the ab plane and the last at 11° from a, 84° apart.", "Up to 15 eV, the mean ε₂, smoothed, has peaks of 2.3 at 10.6 eV and 3.5 at 12.8 eV.", "The remaining notes are on the crystal's structure and ground state.", "The crystal lies 37 meV per atom above another structure of this formula, a measured one (COD 8100295) in space group P2_1/c."]}, "run_times": {"this_property": ["HSE06 single point with band energies (18 atoms, 36 k-points, bands at 4 k-points): 19 s on 16 vCPUs (AMD EPYC).", "r²SCAN single point with independent-particle optics, 2 runs (18 atoms, 96 k-points): 17 s (1 k-point for the optics, 43 empty bands) and 4.2 min (58 empty bands) on 4 vCPUs (AMD EPYC).", "Together these used 23 vCPU-minutes."]}}